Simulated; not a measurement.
{"fragment": "F", "formula": "F", "covered_by": "F*, 8 in the cell, or 7.2 a nm²", "face": "Mo(321)", "about": "Part of a network of reactions for the thermal atomic layer deposition of Mo on itself. The slab was cut from the crystal at rev-vdW-DF2's lattice (a = 3.149 Å), and is 8.2 Å thick, with its lowest 45% of atoms held. It has narrow (110) terraces, between close-packed steps. In rev-vdW-DF2's tests of this slab with Cl, CO and an adatom, a finer k-mesh than the energies' moved an energy of adsorption by up to 0.02 eV (0.9%), a wider cell (where the site was the same) by 0.010 eV (0.5%), and more held layers by 0.007 eV (0.4%), where the percentages are of those energies' mean size.", "method": "Plane-wave PAW DFT in our DFT code. rev-vdW-DF2 made the structures and vibrations, from starts that learned potentials proposed, and r²SCAN+rVV10, optB88-vdW and RPBE are single points on those structures. optB88-vdW is close kin to rev-vdW-DF2, so their agreement shows little. RPBE has no dispersion, so it binds large fragments too weakly, to the slab and to each other. A star marks what is adsorbed. Energies are electronic, with no zero-point energy unless they say so. PET-MAD ran with D3 dispersion. The slab is Mo66, with its lowest 30 atoms held, in a cell of 1.11 nm² by 22.5 Å, with a dipole correction. Its k-mesh is 2×2 shifted for structures and 3×3 for energies, which are extrapolated from a Gaussian smearing of 0.2 eV. Each energy had a search for lower electronic states. rev-vdW-DF2's also tested for a magnet, and the other methods have spin only where it found one. In a bond or a structure the slab's atoms are marked (s) and the layer's (l), and z is from the slab's highest atom under the layer alone. Atoms count as bonded within 1.22 times the sum of their covalent radii plus 0.1 Å, and hollows of different stacking aren't told apart. Wavenumbers are with the slab held still, so by the reduced mass the stretch of a bond to one of its atoms is too low, by up to about half where that atom is much the lighter. The layer is held still too, so the stretch of a heavy atom's bond to one of its light atoms can be several times too low. The layer's copies are spectators, and whatever the equation names is added to them. Every structure has that same count, which stay whole on the slab but are arranged anew, and its energy is taken against the layer alone, as its own search arranged it, which needn't be the lowest way. What is added can squeeze the spectators into the rest of a small cell, which can cost more than on a wide face at this coverage. Only a metal atom that is added, bare or in a complex, may bond to spectators, and not if one of its ligands is their like. Any other bond to one counts as another species, and so as another step. Whether such a layer would form, or last at a process's temperature, isn't tested here.", "the_layer_alone_in_rev-vdW-DF2": {"copies_by_their_bonds": {"F to 2 Mo": 6, "F to 3 Mo": 2}}, "known_errors": ["Against 9 binding energies of H, O and small molecules on Ru, Rh and Ir, derived from measurements, the mean absolute error was 0.33 eV (29% of the mean size) in rev-vdW-DF2, 0.49 (43%) in r²SCAN+rVV10, 0.33 (29%) in optB88-vdW and 0.29 (25%) in RPBE. In rev-vdW-DF2, all of them were too strong. RPBE's error is mostly that of NH₃ and two alkanes, which it binds too weakly or not at all. In rev-vdW-DF2, 7 differences between them of over 0.2 eV (0.61 on average) were 25% off, and 100% had the right sign. So rev-vdW-DF2 missed our pass mark (0.2 eV and 25%, with differences under 50% off and 85% right in sign). Trends between faces are barely tested. No measured case had a halogen, a precursor or a large ligand, or was on Mo or a compound.", "That check is of clean faces. Among spectators only two values were checked, water's binding among O on Ru and CO's barrier to burning among O on Rh (with 0.44 of a layer, against the measured 0.5), and the mean absolute error was 0.18 eV (20% of the mean size) in rev-vdW-DF2, 0.33 (37%) in r²SCAN+rVV10, 0.18 (21%) in optB88-vdW and 0.27 (30%) in RPBE. These are too few for a pass.", "A lower arrangement may exist. A fragment that is no step's reactant has seldom had such a start.", "Of 161 random states and tops on covered faces, a search twice as long from another seed found one lower by over 0.1 eV for 29 (18%), by 1.12 eV at most, and only a higher one for 25. It found one for 1 of the 2 that had none.", "In 14 random cases with no spin in the narrower cells, VASP's r²SCAN+rVV10 gave the saddles' heights over their two ends within 0.008 eV of this program's on average (1.0% of their mean size), and 0.04 eV at worst."], "search": "The learned potential PET-MAD relaxed 68 starts, and then 32 changes to the lowest. Another learned potential relaxed the lowest again. DFT relaxed 5 of the proposed structures.", "reaction": "F(g) → F*", "its_energy_eV": {"covered": {"rev-vdW-DF2": -5.2, "r²SCAN+rVV10": -5.17, "optB88-vdW": -5.19, "RPBE": -4.57, "range": "0.63 eV, 13% of their mean size (0.03 eV without RPBE)", "signs": "agree"}, "clean": {"rev-vdW-DF2": -5.81, "r²SCAN+rVV10": -5.81, "optB88-vdW": -5.79, "RPBE": -5.36}}, "rise_from_the_clean_face_eV": {"rev-vdW-DF2": 0.61, "r²SCAN+rVV10": 0.64, "optB88-vdW": 0.6, "RPBE": 0.79, "range": "0.19 eV, 29% of their mean size (0.04 eV without RPBE)", "signs": "agree"}, "in_rev-vdW-DF2": {"bonded": "F to 3 Mo", "bonded_on_the_clean_face": "F to 2 Mo", "bonds_to_the_slab_Å": {"F1–Mo(s)": [2.12, 2.25, 2.42]}, "bader_charge_e": -0.72, "work_function_eV": {"the_layer_alone": 5.6, "with_it": 5.6}, "wavenumbers_cm-1": "141 220 374", "to_the_nearest_spectators_Å": ["F1–F(l) 3.35", "F1–F(l) 4.00", "F1–F(l) 4.13"], "structure_Å": "F1 0.00 0.00 0.31; Mo(s) -1.19 -0.89 -1.59; Mo(s) -0.16 1.74 -0.88; Mo(s) 1.87 -0.29 -0.91; F(l) -1.97 -2.42 1.53; F(l) 2.06 3.22 1.52; F(l) -3.92 -0.51 1.52"}, "run_times": ["a search for a fragment's layers with the learned potential PET-MAD (92 atoms): 2,393 s on 16 vCPUs (AMD EPYC).", "anneals by molecular dynamics, and relaxations with a learned potential, and not DFT (74 atoms): 126 s on one shared H100.", "relaxations with a learned potential, and not DFT, 2 runs (74 to 75 atoms): 1 to 2 s each on one shared H100.", "rev-vdW-DF2 relaxation of a slab in our DFT code, 9 runs (74 to 75 atoms): 38 to 233 s each on 16 vCPUs (AMD EPYC, Intel Xeon).", "rev-vdW-DF2 single point on a slab in our DFT code, with a search for lower electronic states, 5 runs (74 to 75 atoms): 25 to 785 s each on 16 vCPUs (AMD EPYC, Intel Xeon).", "a search for a fragment's poses with the learned potential PET-MAD (67 atoms): 35 s on 16 vCPUs (AMD EPYC).", "a search for a fragment's poses among spectators with the learned potential PET-MAD (75 atoms): 231 s on 16 vCPUs (Intel Xeon).", "r²SCAN+rVV10 single point on a slab in our DFT code, with a search for lower electronic states, 2 runs (74 to 75 atoms): 145 to 150 s each on 16 vCPUs (AMD EPYC, Intel Xeon).", "optB88-vdW single point on a slab in our DFT code, with a search for lower electronic states, 2 runs (74 to 75 atoms): 48 to 81 s each on 16 vCPUs (Intel Xeon).", "RPBE single point on a slab in our DFT code, with a search for lower electronic states, 2 runs (74 to 75 atoms): 30 to 208 s each on 16 vCPUs (AMD EPYC, Intel Xeon).", "rev-vdW-DF2 force constants of an adsorbate by finite differences in our DFT code (75 atoms): 71 s on 16 vCPUs (AMD EPYC)."]}